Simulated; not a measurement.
{"formula": "Ba3LaB24", "space_group": "P4/mmm", "property": "surface energy and work function", "of": {"face": "(1 1 4)", "termination": "12 B, with Ba3La at 0.50 Å beneath it as cut"}, "method": {"name": "r²SCAN on a slab", "program": "dft", "known_error": "In our r²SCAN tests, work functions were 0.2 eV too low on average and up to 0.7 (37 faces of 16 crystals), and five elements' mean surface energies within 21% of measurement; compounds' are untested."}, "notes": ["The surface stress is rough: in our test on one face of a metal, it went from 0.8 to 1.9 N/m with the mesh and the thickness.", "The slab is bare and stoichiometric. A learned potential (PET-OMat) chose its cut and starting positions, from which r²SCAN relaxed it. A reconstruction may have been missed, and no other thickness was tried."], "structure": {"cell": {"a": 4.233, "c": 16.953}, "sites": [["Ba", "1a", 0, 0, 0], ["Ba", "2g", 0, 0, 0.2503], ["La", "1b", 0, 0, 0.5], ["B", "2h", 0.5, 0.5, 0.0518], ["B", "2h", 0.5, 0.5, 0.1999], ["B", "2h", 0.5, 0.5, 0.3031], ["B", "2h", 0.5, 0.5, 0.4508], ["B", "8t", 0.2047, 0.5, 0.1259], ["B", "8t", 0.2031, 0.5, 0.3777]], "relaxed_in": "r²SCAN", "starting_structure": "a guess, made by putting other elements into another crystal's structure, and relaxing or resizing it with learned potentials", "slab": {"atoms": 140, "thickness_A": 12.2, "surface_cell": {"a": 5.99, "b": 20.75, "gamma": 90.0}}}, "values": {"surface_energy_J_per_m2": 1.87, "work_function_eV": 3.8, "tensile_surface_stress_averaged_over_directions_N_per_m": 0.5, "outer_atoms_move_out_from_slab_middle_A": {"B": {"least": -0.27, "greatest": -0.11}}}, "ground_state": {"method": "r²SCAN", "program": "dft", "energy_above_hull_meV_per_atom": 0, "magnetic_order": "none"}, "notes_on_the_results": {"notes": ["The cut breaks 29.0 Ba–B (3.11 to 3.14 Å), 19.3 B–B (1.76 to 1.78 Å) and 9.7 La–B (3.08 to 3.11 Å) bonds per nm², for the two new faces together."]}, "run_times": {"this_property": ["The learned potential PET-OMat, first guess at the structure, which DFT may not use (28 atoms): 14 s on 4 vCPUs (AMD EPYC).", "The learned potential PET-OMat, screening and relaxations of candidate slabs, 4 runs: from 1.8 min (at most 112 atoms, 1 face) to 5.2 min (at most 112 atoms, 10 faces) on 16 vCPUs (AMD EPYC), summing to 13 min.", "r²SCAN relaxation in a fixed cell, 5 runs (cell with vacuum): from 13 s (28 atoms, 81 k-points, 8 steps) to 2.2 min (140 atoms, 14 k-points, 9 steps) on 16 vCPUs, summing to 4.1 min.", "r²SCAN single point, 9 runs: from 9 s (28 atoms, 169 k-points, cell with vacuum) to 81 s (140 atoms, 30 k-points, cell with vacuum) on 16 vCPUs, summing to 6.4 min.", "Together these used 6.4 vCPU-hours.", "These runs were for 5 cuts of its faces together."]}}